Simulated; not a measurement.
{"formula": "KAc(NH2)4", "space_group": "C2/c", "property": "electric field gradients and quadrupole couplings", "method": {"name": "r²SCAN", "program": "dft", "known_error": "In our tests on 74 crystals, 83 quadrupole couplings of various elements lay typically 10% from the measured ones, and within 25% four times in five, though small ones can be far off."}, "notes": ["The gradients are for atoms at rest. Vzz is the tensor's principal value of largest size. A coupling is the size of eQVzz/h, for the isotope's tabulated quadrupole moment Q (Stone, IAEA, INDC(NDS)-0833, 2021). A site's number counts its element's sites in the structure's order.", "We haven't compared a gradient at Ac with measurement, so the known error doesn't cover it.", "Our tests had no ²H, and no ¹⁴N in a molecule. Where water or a CH₃, NH₃ or NH₄ group turns, a measured coupling is an average, and can be far smaller.", "The values leave out spin–orbit coupling.", "The remaining notes are on the crystal's structure and ground state.", "The gap in r²SCAN is typically 20 to 30% too narrow, by our tests."], "caution": "Some of these results are doubtful; see the notes after them.", "values": {"sites": {"K": {"Vzz_1e21_V_per_m2": 1.36, "asymmetry": 0.58, "isotope": "39K", "quadrupole_coupling_size_MHz": 1.99, "highest_NQR_line_MHz": 1.05}, "Ac": {"Vzz_1e21_V_per_m2": 10.2, "asymmetry": 0.69}, "N1": {"Vzz_1e21_V_per_m2": -7.18, "asymmetry": 0.83, "Vzz_axis": "at 89° to the line to its nearest atom, an H", "isotope": "14N", "quadrupole_coupling_size_MHz": 3.55, "highest_NQR_line_MHz": 3.4}, "N2": {"Vzz_1e21_V_per_m2": -6.79, "asymmetry": 0.87, "Vzz_axis": "at 88° to the line to its nearest atom, an H", "isotope": "14N", "quadrupole_coupling_size_MHz": 3.36, "highest_NQR_line_MHz": 3.25}, "H1": {"Vzz_1e21_V_per_m2": 3.89, "asymmetry": 0.14, "isotope": "2H", "quadrupole_coupling_size_MHz": 0.269, "highest_NQR_line_MHz": 0.211}, "H2": {"Vzz_1e21_V_per_m2": 3.82, "asymmetry": 0.1, "isotope": "2H", "quadrupole_coupling_size_MHz": 0.264, "highest_NQR_line_MHz": 0.205}, "H3": {"Vzz_1e21_V_per_m2": 3.77, "asymmetry": 0.12, "isotope": "2H", "quadrupole_coupling_size_MHz": 0.261, "highest_NQR_line_MHz": 0.203}, "H4": {"Vzz_1e21_V_per_m2": 3.69, "asymmetry": 0.1, "isotope": "2H", "quadrupole_coupling_size_MHz": 0.255, "highest_NQR_line_MHz": 0.197}}}, "structure": {"cell": {"a": 7.516, "b": 17.43, "c": 6.501, "beta": 122.41}, "sites": [["K", "4e", 0, 0.1943, 0.25], ["Ac", "4e", 0, 0.4283, 0.25], ["N", "8f", 0.2343, 0.3244, 0.2289], ["N", "8f", 0.2264, 0.4491, 0.7259], ["H", "8f", 0.1125, 0.1691, 0.7201], ["H", "8f", 0.1259, 0.0279, 0.1894], ["H", "8f", 0.1677, 0.2999, 0.0602], ["H", "8f", 0.2298, 0.4144, 0.8549]], "relaxed_in": "r²SCAN", "starting_structure": "a guess, made by putting other elements into another crystal's structure, and relaxing or resizing it with learned potentials"}, "ground_state": {"method": "r²SCAN", "program": "dft", "energy_above_hull_meV_per_atom": 0, "magnetic_order": "none"}, "notes_on_the_results": {"notes": ["By Löwdin's projections, N1's p orbital along the axis of Vzz holds 1.76 electrons, and the two across it 1.36 each on average; N2's p orbital along the axis of Vzz holds 1.71 electrons, and the two across it 1.35 each on average. These counts move charge from anions to cations, so they compare only between sites with like neighbours, and to about 0.03 electron. In our tests such counts followed large changes of a gradient, but not always those of about 10%.", "Where the asymmetry is near 1, Vzz's sign and axis say little."]}, "run_times": {"this_property": ["r²SCAN single point with electric field gradients (28 atoms, 120 k-points): 7 s on 16 vCPUs (AMD EPYC).", "r²SCAN single point (28 atoms, 120 k-points): 11 s on 16 vCPUs (AMD EPYC).", "Together these used 4.8 vCPU-minutes."]}}